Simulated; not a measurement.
{"formula": "RuRh2PtGa4", "space_group": "R-3m", "property": "Mössbauer parameters", "of": {"nucleus": "99Ru"}, "method": {"name": "r²SCAN", "program": "dft", "known_error": "In our tests its isomer shifts missed 11 measured ones by 0.06 mm/s on average, of a range of 1.9."}, "notes": ["The parameters are for atoms at rest. Velocities are for the γ ray of 89.4 keV. The coupling is eQVzz, for the excited level's tabulated quadrupole moment Q of +231 mb (Stone, IAEA, INDC(NDS)-0833, 2021).", "The isomer shift is against Ru metal, from the density at the nucleus by a straight line that is fitted to the measured shifts of 11 sites. Four of those are complex ions, which we calculated in salts of our own choice. We haven't compared this nucleus's calculated couplings with measured ones.", "Spin–orbit coupling is left out, which can move the gradients at and beside Pt. In our tests it moved some heavy elements' by next to nothing, and Bi's in Bi₂Se₃ by over half."], "values": {"sites": {"Ru": {"isomer_shift_mm_per_s": -0.68, "quadrupole_coupling_mm_per_s": -0.14, "Vzz_1e21_V_per_m2": -1.84, "asymmetry": 0, "Vzz_axis": "along c (towards a neighbouring Ga)"}}}, "structure": {"cell": {"a": 4.268, "c": 20.978}, "sites": [["Ru", "3a", 0, 0, 0], ["Rh", "6c", 0, 0, 0.2472], ["Pt", "3b", 0, 0, 0.5], ["Ga", "6c", 0, 0, 0.1216], ["Ga", "6c", 0, 0, 0.3718]], "relaxed_in": "r²SCAN", "starting_structure": "a calculated one from the Alexandria database"}, "ground_state": {"method": "r²SCAN", "program": "dft", "energy_above_hull_meV_per_atom": 60, "magnetic_order": "none"}, "notes_on_the_results": {"notes": ["By Löwdin's projections, Ru's d orbitals hold 7.62 electrons, and dxy + dx²−y² − (dxz + dyz)/2 − dz² is −0.01, with z along the axis of Vzz. These counts move charge from anions to cations, so they compare only between sites with like neighbours, and to about 0.03 electron. A positive imbalance makes Vzz more positive, but uneven p orbitals, which aren't counted, often outweigh it."]}, "run_times": {"this_property": ["r²SCAN single point with electric field gradients (8 atoms, 4,000 k-points): 17 s on 16 vCPUs (AMD EPYC).", "r²SCAN single point with electric field gradients (8 atoms, 1,728 k-points): 20 s on 4 vCPUs (AMD EPYC).", "r²SCAN single point (8 atoms, 864 k-points): 21 s on 4 vCPUs (AMD EPYC).", "Together these used 7.3 vCPU-minutes."]}}